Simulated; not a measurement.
{"formula": "Y2PtAuGa4", "space_group": "Amm2", "property": "Bader charges", "method": {"name": "r²SCAN, with Bader's analysis of the density", "program": "our DFT code", "known_error": "In our tests on over 100 crystals, our DFT code's and VASP's mean charges of an element differed by 0.01 e in the median, and by about 0.3 e at most, in perchlorates, where our DFT code's match a calculation with all the electrons."}, "notes": ["A Bader charge is not an oxidation state: in a salt it's usually smaller, and in an alloy it also counts how the atoms share the space.", "Our own script averages the atoms' charges, and gives any maximum of the density on a bond between two like atoms of a non-metal or metalloid to those atoms.", "Electrons between the atoms, as in an electride, count as an atom's unless the density has a maximum there.", "The values leave out spin–orbit coupling."], "structure": {"cell": {"a": 6.606, "b": 4.422, "c": 10.179}, "sites": [["Y", "2a", 0, 0, 0], ["Y", "2b", 0.5, 0, 0.1761], ["Pt", "2a", 0, 0, 0.2894], ["Au", "2b", 0.5, 0, 0.8848], ["Ga", "4c", 0.1941, 0, 0.7125], ["Ga", "4c", 0.2984, 0, 0.4615]], "relaxed_in": "r²SCAN", "starting_structure": "a calculated one from the Open Quantum Materials Database"}, "values": {"mean_charges_e": {"Y": 1.69, "Pt": -1.64, "Au": -1.46, "Ga": -0.07}, "mean_basin_volumes_Å3": {"Y": 15.3, "Pt": 24.9, "Au": 24.7, "Ga": 17.1}}, "ground_state": {"method": "r²SCAN", "program": "our DFT code", "energy_above_hull_meV_per_atom": 0, "magnetic_order": "none"}, "run_times": {"this_property": ["Our DFT code, r²SCAN single point with Bader charges (8 atoms, 600 k-points): 43 s on 4 vCPUs (AMD EPYC)."]}}